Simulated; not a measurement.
{"formula": "Ni4Pt5", "space_group": "I4/mmm", "property": "Bader charges", "method": {"name": "r²SCAN, with Bader's analysis of the density", "program": "our DFT code", "known_error": "In our tests on over 100 crystals, our DFT code's and VASP's mean charges of an element differed by 0.01 e in the median, and by about 0.3 e at most, in perchlorates, where our DFT code's match a calculation with all the electrons."}, "notes": ["A Bader charge is not an oxidation state: in a salt it's usually smaller, and in an alloy it also counts how the atoms share the space.", "Our own script averages the atoms' charges, and gives any maximum of the density on a bond between two like atoms of a non-metal or metalloid to those atoms.", "Electrons between the atoms, as in an electride, count as an atom's unless the density has a maximum there.", "The values leave out spin–orbit coupling.", "The remaining notes are on the crystal's structure and ground state.", "r²SCAN can give a metal moments that are too large, or that the real one lacks, and can choose the wrong order."], "structure": {"cell": {"a": 8.08, "c": 3.707}, "sites": [["Ni", "8h", 0.3325, 0.3325, 0], ["Pt", "2a", 0, 0, 0], ["Pt", "8i", 0.3255, 0, 0]], "relaxed_in": "r²SCAN", "starting_structure": "a calculated one from the Alexandria database"}, "values": {"mean_charges_e": {"Ni": 0.42, "Pt": -0.33}, "mean_basin_volumes_Å3": {"Ni": 10.1, "Pt": 16.1}}, "ground_state": {"method": "r²SCAN", "program": "our DFT code", "energy_above_hull_meV_per_atom": 41, "magnetic_order": "ferromagnetic"}, "run_times": {"this_property": ["Our DFT code, r²SCAN single point with Bader charges (9 atoms, 1,080 k-points, spin-polarised): 29 s on 16 vCPUs (AMD EPYC)."]}}